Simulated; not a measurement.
{"formula": "BaTi2TeO8", "space_group": "C2/m", "property": "Bader charges", "method": {"name": "r²SCAN, with Bader's analysis of the density", "program": "our DFT code", "known_error": "In our tests on over 100 crystals, our DFT code's and VASP's mean charges of an element differed by 0.01 e in the median, and by about 0.3 e at most, in perchlorates, where our DFT code's match a calculation with all the electrons."}, "notes": ["Sites are numbered by element in the order of the structure's list, and are given only where an element's atoms differ by 0.05 e or more.", "A Bader charge is not an oxidation state: in a salt it's usually smaller, and in an alloy it also counts how the atoms share the space.", "Our own script averages the atoms' charges, and gives any maximum of the density on a bond between two like atoms of a non-metal or metalloid to those atoms.", "The values leave out spin–orbit coupling.", "The remaining notes are on the crystal's structure and ground state.", "In a wide-gap oxide of Ti, V, Nb, Ta, Mo or W, the gap in r²SCAN is typically 0 to 15% below the measured edge of absorption, by our tests."], "structure": {"cell": {"a": 8.63, "b": 5.788, "c": 7.704, "beta": 92.5}, "sites": [["Ba", "2a", 0, 0, 0], ["Ti", "4i", 0.3708, 0, 0.7017], ["Te", "2c", 0, 0, 0.5], ["O", "4i", 0.2188, 0, 0.5289], ["O", "4i", 0.3078, 0, 0.907], ["O", "8j", 0.0112, 0.2285, 0.3197]], "relaxed_in": "r²SCAN", "starting_structure": "a calculated one from the Alexandria database"}, "values": {"mean_charges_e": {"Ba": 1.7, "Ti": 2.23, "Te": 3.55, "O": -1.21}, "charges_of_unlike_sites_e": {"O1": -1.2, "O2": -1.12, "O3": -1.27}, "mean_basin_volumes_Å3": {"Ba": 26.3, "Ti": 8.6, "Te": 8.2, "O": 17.1}}, "ground_state": {"method": "r²SCAN", "program": "our DFT code", "energy_above_hull_meV_per_atom": 115, "magnetic_order": "none"}, "run_times": {"this_property": ["Our DFT code, r²SCAN single point with Bader charges (12 atoms, 196 k-points): 20 s on 4 vCPUs (AMD EPYC)."]}}